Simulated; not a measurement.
{"formula": "Li4GaIrO6", "space_group": "C2", "property": "effective masses", "method": {"name": "r²SCAN without spin–orbit coupling or phonons, as the bare bands' conductivity masses, averaged over each edge's carriers at 300 K", "program": "The DFT code and BoltzTraP2 26.3.1", "known_error": "We have no test on magnets, whose masses depend strongly on the functional."}, "notes": ["A carrier's mass is the harmonic mean over directions.", "The distance to the next band is the least at one k-point, among the states within 0.1 eV of the edge.", "The moments are held in their order, which a real crystal may have lost at 300 K. Another order, even of nearly the same energy, can halve or double a heavy mass.", "Values are capped at 50 mₑ. A heavier mass is only rough, and the interpolation's noise can make it far too light.", "The remaining notes are on the crystal's structure and ground state.", "The ground state's two gaps alone don't show whether spin–orbit coupling has inverted the bands.", "The magnetic orders were compared without spin–orbit coupling, which is strong on Ir, and can change which is lowest.", "r²SCAN can choose the wrong magnetic order, or give one to a crystal that really has none."], "caution": "Some of these results are doubtful; see the notes after them.", "structure": {"cell": {"a": 5.06, "b": 8.864, "c": 5.049, "beta": 109.32}, "sites": [["Li", "2a", 0, 0, 0], ["Li", "2a", 0, 0.3209, 0], ["Li", "2a", 0, 0.6687, 0], ["Li", "2b", 0, 0.1681, 0.5], ["Ga", "2b", 0, 0.8289, 0.5], ["Ir", "2b", 0, 0.4988, 0.5], ["O", "4c", 0.2255, 0.6638, 0.734], ["O", "4c", 0.2426, 0.4895, 0.2731], ["O", "4c", 0.2482, 0.8392, 0.2692]], "relaxed_in": "r²SCAN", "starting_structure": "a calculated one from the Open Quantum Materials Database"}, "values": {"electron_mass_mₑ": 1.7, "electron_masses_by_direction_mₑ": {"along b": 1.1, "along a": 1.2, "normal to the ab plane": "over 50"}, "electron_density_of_states_mass_mₑ": 3.9, "effective_density_of_conduction_states_at_300_K_per_cm3": 1.9e+20, "distance_to_the_next_conduction_band_of_its_spin_eV": 0.29, "hole_mass_mₑ": 2.8, "hole_masses_by_direction_mₑ": {"along b": 1.5, "along a": 2.6, "normal to the ab plane": 33}, "hole_density_of_states_mass_mₑ": 8.4, "effective_density_of_valence_states_at_300_K_per_cm3": 6.1e+20, "distance_to_the_next_valence_band_of_its_spin_eV": 0.36}, "ground_state": {"method": "r²SCAN", "program": "dft", "energy_above_hull_meV_per_atom": 25, "magnetic_order": "antiferromagnetic"}, "notes_on_the_results": {"notes": ["Spin–orbit coupling, which is left out, takes much of r²SCAN's gap, so the real masses may be far from these, and even several times lighter.", "Electrons: 1.07 mₑ along b, 1.21 along a and 380 normal to the ab plane, with a harmonic mean of 1.70. Their density-of-states mass, with all bands and valleys, is 3.89 mₑ. At the edge's own wavevector, the next band of its spin lies 0.44 eV higher. Among the states within 0.1 eV of the edge, that vertical distance falls to about 0.29 eV.", "The gap of these bands, 0.14 eV, is well under HSE06's, 1.41, but HSE06 can overstate the gaps of such compounds, so either may be the nearer.", "The real crystal may be a metal, without these band edges.", "The magnetic cell is twice as large as the crystal's primitive cell. That folds the bands, so the next band can be the same one, brought from another wavevector.", "The remaining notes are on the crystal's structure and ground state.", "Without a U, the gap in r²SCAN of a compound with moments on an open d shell can be several times too narrow.", "By the formula's charges, its Ir has four 5d electrons, and in an octahedron spin–orbit coupling usually leaves such an ion with no moment (J = 0). So the real crystal may well have no moments on Ir, and no order of them. In our tests K₂OsBr₆ and Ba₂YIrO₆ kept their moments even with the coupling, though both are really non-magnetic (Warzanowski et al., doi:10.1103/PhysRevB.108.125120, 2023; and Hammerath et al., arXiv:1707.06027, 2017)."]}, "run_times": {"this_property": ["r²SCAN single point with band energies, 6 runs (24 atoms, 500 k-points, spin-polarised): from 46 s (bands at 2 k-points) to 2.6 min (bands at 320 k-points) on 16 vCPUs (Intel Xeon), summing to 9.5 min.", "BoltzTraP2, band interpolation and Boltzmann transport (24 atoms, 8 bands, 577 irreducible k-points): 8 s on 4 vCPUs (AMD EPYC).", "Together these used 2.5 vCPU-hours."]}}